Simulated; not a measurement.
{"series": "Loss of X from In(NEtMe)X2 as a radical, in the gas", "what_changes": "the ligand X", "about": "These values are gathered from the members' own records, and the series may have further members that aren't given here. A pair of members is compared in the methods that have both. The methods disagree on it if two put it in opposite orders, each by more than any stated margin, and it's otherwise too close to tell if one is within that margin. Signs are counted likewise. A percentage is null where the mean size is within the margin. Agreement between methods doesn't show that they're right.", "quantities": [{"quantity": "the reaction's enthalpy at 298 K, in kJ/mol", "methods_and_checks": ["Single points, in Gaussian bases, on PBE0-D3(BJ) structures, with shared vibrational and spin–orbit terms. CCSD(T) is in a triple-zeta basis, with MP2's correction to quadruple zeta. A member may never have been made. The check that follows covers only the members that are marked as within it. On 36 measured main-group bond enthalpies (nearly all to H, halogens or alkyls, and none of them to Ga or In), ωB97M-V is off by a mean of 10 kJ/mol (3.1%), and passes the marks that were set beforehand."], "members": [{"member": "InH2(NEtMe) (X = H)", "ωB97M-V": 304.6, "PBE0-D3(BJ)": 287.6, "r²SCAN-D4": 287.4, "ωB97M(2)": 301.3, "CCSD(T)": 301.9}, {"member": "InMe2(NEtMe) (X = Me)", "ωB97M-V": 270.6, "PBE0-D3(BJ)": 256.5, "r²SCAN-D4": 236.6, "ωB97M(2)": 270.3, "CCSD(T)": 266.0}, {"member": "InCl2(NEtMe) (X = Cl)", "ωB97M-V": 368.9, "PBE0-D3(BJ)": 356.3, "r²SCAN-D4": 352.4, "ωB97M(2)": 372.4, "CCSD(T)": 356.7}], "agreement": {"margin": 4.0, "all methods": {"on_each_member's_sign": {"agree": 3, "disagree": 0}, "on_each_pair's_order": {"agree": 3, "disagree": 0}}, "PBE0-D3(BJ) against ωB97M-V": {"on_each_member's_sign": {"agree": 3, "disagree": 0}, "on_each_pair's_order": {"agree": 3, "disagree": 0}, "mean_difference": -14.6, "mean_absolute_difference_as_percent_of_the_mean_size": 4.6, "mean_absolute_difference_in_changes_between_members_as_percent_of_their_mean_size": 4.5}, "r²SCAN-D4 against ωB97M-V": {"on_each_member's_sign": {"agree": 3, "disagree": 0}, "on_each_pair's_order": {"agree": 3, "disagree": 0}, "mean_difference": -22.6, "mean_absolute_difference_as_percent_of_the_mean_size": 7.2, "mean_absolute_difference_in_changes_between_members_as_percent_of_their_mean_size": 17.8}, "ωB97M(2) against ωB97M-V": {"on_each_member's_sign": {"agree": 3, "disagree": 0}, "on_each_pair's_order": {"agree": 3, "disagree": 0}, "mean_difference": -0.0333, "mean_absolute_difference_as_percent_of_the_mean_size": 0.8, "mean_absolute_difference_in_changes_between_members_as_percent_of_their_mean_size": 6.9}, "CCSD(T) against ωB97M-V": {"on_each_member's_sign": {"agree": 3, "disagree": 0}, "on_each_pair's_order": {"agree": 3, "disagree": 0}, "mean_difference": -6.5, "mean_absolute_difference_as_percent_of_the_mean_size": 2.1, "mean_absolute_difference_in_changes_between_members_as_percent_of_their_mean_size": 9.7}}}, {"quantity": "the length of the bond that breaks, in Å", "methods_and_checks": ["Relaxed in PBE0-D3(BJ), in the DFT code. On 33 measured gas-phase bond lengths, PBE0-D3(BJ) is off by a mean of 0.009 Å (0.5%), and passes the marks that were set beforehand."], "members": [{"member": "InH2(NEtMe) (X = H)", "PBE0-D3(BJ)": 1.718}, {"member": "InMe2(NEtMe) (X = Me)", "PBE0-D3(BJ)": 2.149}, {"member": "InCl2(NEtMe) (X = Cl)", "PBE0-D3(BJ)": 2.322}]}]}